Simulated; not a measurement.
{"formula": "OsSbSe", "space_group": "P2_1/c", "property": "point defect", "of": {"defect": "Os vacancy"}, "method": {"name": "HSE06 supercell at one k-point, with the atoms held where r²SCAN left them after a search in PBEsol, and corrected for its size", "program": "VASP 6.6.1, with our DFT code for the band gap and the permittivities, and pydefect 0.10.1 for the correction"}, "notes": ["Charges from +2 to −4 were calculated, in a supercell of 48 atoms whose images lie 9.5 Å apart. There, at one mean-value k-point, away from Γ, VASP relaxed 17 defect structures with PBEsol, and then, with r²SCAN, the best at each charge that the defect held. A relaxation stops, often at its first step in the second functional, once it is predicted to gain under 4 meV more in the first or 8 meV in the second, and that gain is counted. One that runs out of steps may have up to 50 meV left. The size correction (after Kumagai and Oba) uses a static permittivity of 24 to 26 by axis.", "The remaining notes are on the crystal's structure and ground state.", "The gap in r²SCAN is typically 20 to 30% too narrow, by our tests.", "With spin–orbit coupling a gap in r²SCAN is usually too narrow, so it needn't be nearer the real one than the gap without."], "caution": "Some of these results are doubtful; see the notes after them.", "structure": {"cell": {"a": 6.414, "b": 6.338, "c": 6.454, "beta": 112.8}, "sites": [["Os", "4e", 0.2131, 0.0053, 0.2001], ["Sb", "4e", 0.3553, 0.635, 0.121], ["Se", "4e", 0.1502, 0.1331, 0.8175]], "relaxed_in": "r²SCAN", "starting_structure": "a calculated one from the Materials Project"}, "values": {"host_band_gap_eV": 1.79, "stable_charges": [1, 0, -1, -2, -3, -4], "further_charges_may_be_stable": true, "transition_levels": [{"charges": "+1/0", "above_valence_band_eV": 0.68, "below_conduction_band_eV": 1.11}, {"charges": "0/-1", "above_valence_band_eV": 0.81, "below_conduction_band_eV": 0.98}, {"charges": "-1/-2", "above_valence_band_eV": 0.91, "below_conduction_band_eV": 0.88}, {"charges": "-2/-3", "above_valence_band_eV": 1.39, "below_conduction_band_eV": 0.4}, {"charges": "-3/-4", "above_valence_band_eV": 1.56, "below_conduction_band_eV": 0.24}]}, "ground_state": {"method": "r²SCAN", "program": "our DFT code", "energy_above_hull_meV_per_atom": 0, "magnetic_order": "none"}, "notes_on_the_results": {"notes": ["VASP then ran HSE06 on seven of the defect's structures and on the perfect cell, with the atoms held. Those are the states that were stable in r²SCAN or might become so, and the hybrid hasn't tested any other charge. The valence-band top is the perfect cell's highest level, moved by r²SCAN's step from its k-point to the true top, and the gap of 1.8 eV is HSE06's by our DFT code. These values leave out spin–orbit coupling, which narrows the ground state's gap by 0.12 eV.", "A charge of +2 isn't counted, since its last carriers may belong to the host, and stay near the defect only in so small a cell. But it may be a real state of the defect.", "As the Fermi level rises through the gap, the defect's charge seems to go from +2 to +1, then 0, then −1, then −2, then −3, then −4. (+2/+1) isn't settled, and came out 0.44 eV above the valence-band top and 1.35 eV below the conduction-band bottom. (+1/0) lies 0.68 eV above the valence-band top and 1.11 eV below the conduction-band bottom. (0/−1) lies 0.81 eV above the valence-band top and 0.98 eV below the conduction-band bottom. (−1/−2) lies 0.91 eV above the valence-band top and 0.88 eV below the conduction-band bottom. (−2/−3) lies 1.39 eV above the valence-band top and 0.40 eV below the conduction-band bottom. (−3/−4) lies 1.56 eV above the valence-band top and 0.24 eV below the conduction-band bottom.", "Counting from the valence-band top, the study from r²SCAN's energies, in the same gap, has (+1/0) at 0.74 eV; (0/−1) at 0.88 eV; (−1/−2) at 0.99 eV; (−2/−3) at 1.43 eV; (−3/−4) at 1.60 eV. Not all of that study's levels are settled.", "At a charge of 0, its 3 nearest Se (at first 2.45 to 2.50 Å away) move by under 0.05 Å on average, its 3 nearest Sb (at first 2.64 to 2.68 Å away) move by under 0.05 Å on average, and its nearest Os (at first 2.95 Å away) moves about 0.05 Å outwards. At a charge of −1, with one unpaired electron and 45% of the atoms' spin on one Os and one Se, its 3 nearest Se (at first 2.45 to 2.50 Å away) move about 0.05 Å inwards, its 3 nearest Sb (at first 2.64 to 2.68 Å away) move by under 0.05 Å on average, and its nearest Os (at first 2.95 Å away) moves about 0.05 Å outwards. At a charge of +1, with one unpaired electron, its 3 nearest Se (at first 2.45 to 2.50 Å away) move by under 0.05 Å on average, its 3 nearest Sb (at first 2.64 to 2.68 Å away) move about 0.05 Å outwards, and its nearest Os (at first 2.95 Å away) moves about 0.05 Å outwards. At a charge of −2, its 3 nearest Se (at first 2.45 to 2.50 Å away) move about 0.05 Å inwards, its 3 nearest Sb (at first 2.64 to 2.68 Å away) move about 0.05 Å inwards, and its nearest Os (at first 2.95 Å away) moves about 0.1 Å outwards. At a charge of +2, its 3 nearest Se (at first 2.45 to 2.50 Å away) move by under 0.05 Å on average, its 3 nearest Sb (at first 2.64 to 2.68 Å away) move about 0.05 Å outwards, and its nearest Os (at first 2.95 Å away) moves about 0.05 Å outwards.", "This method has missed carriers that trap themselves on low-spin Co in its oxides, so it may miss one on Os here, and a level near a band edge may in truth be deeper. That near the conduction-band bottom, and at so high a charge, (−3/−4) may not lie in the gap at all, given the error of the correction for the cell's size.", "The study in r²SCAN has these doubts, which the hybrid hasn't tested. Two or more of the vacancy's holes can bond the anions around it in many ways, and the search began from few of those. In our tests on cations' vacancies a wider one lowered some states by over 1 eV, and changed the stable charges of 25 of 38, mostly by adding a positive one low in the gap. So at the charges that hold that many holes the energy may be too high, and a stable charge or a level may be missing or wrong.", "The charges 0, −1 and −3 are stable by 0.09 eV at most, which is within this method's error, so they may not all be stable."], "on_the_method": {"known_error": "This sort of defect wasn't checked systematically, but donors' levels deeper than 0.1 eV were 0.3 eV from measured ones on average, and anion vacancies' 0.5 eV."}}, "run_times": {"this_property": ["Our DFT code, r²SCAN single point (12 atoms, 40 k-points): 10 s on 4 vCPUs (Intel Xeon).", "Our DFT code, HSE06 single point with band energies (12 atoms, 72 k-points, bands at 7 k-points): 4.8 min on 16 vCPUs (Intel Xeon).", "Our DFT code, r²SCAN single point with band energies (12 atoms, 80 k-points, bands at 4 k-points): 17 s on 4 vCPUs (Intel Xeon).", "Our DFT code, r²SCAN DFPT Γ-point phonons, permittivity and Born charges with their ground state (12 atoms, 96 k-points, further k-points of its own for the field's response): 1.8 min on 16 vCPUs (Intel Xeon).", "pydefect, finite-size charge corrections, 27 runs: 2 to 4 s each on 4 vCPUs (AMD EPYC), summing to 63 s.", "Its runs, timed or not, include those on the perfect crystal, and the semilocal search for the defect's structures."]}}